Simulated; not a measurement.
{"series": "decomposition of an adsorbed fragment, as the reaction changes (crystal: Si; face: (001)-2×1; cover of the other sites: none; site: the two atoms of one dimer; other atom's group: H; a guest atom: with one Ge atom in the nearest like top site that isn't bonded to the site)", "what_changes": "the reaction", "about": "These values are gathered from the members' own records, and the series may have further members that aren't given here. A pair of members is compared in the methods that have both. The methods disagree on it if two put it in opposite orders, each by more than any stated margin, and it's otherwise too close to tell if one is within that margin. Signs are counted likewise. A percentage is null where the mean size is within the margin. Agreement between methods doesn't show that they're right.", "quantities": [{"quantity": "the barrier from the lowest earlier minimum on the surface to the saddle, in eV"}, {"quantity": "the largest rise on the whole way from the reactants to the products, any desorption included, in eV"}, {"quantity": "the reaction energy, in eV", "methods_and_checks": ["Plane-wave PAW DFT on slabs in the DFT code, with no zero-point terms. A learned potential proposed the structures, r²SCAN+rVV10 converged them, and any other method is a single point on those. This sort of step missed our check against measurements. Against a barrier that we estimated from the measured lifetime of SiH₃ on Si(001) and an assumed prefactor, with zero-point terms added and the lowest of our mechanisms, r²SCAN+rVV10 was 0.34 eV too low (36% of its size). On the same structures the error was 0.34 eV (37%) in HSE06-D3(BJ), 0.53 eV (56%) in rev-vdW-DF2, 0.40 eV (43%) in RPBE. RPBE has no dispersion term, so can put a state that dispersion binds, as it does a large adsorbed molecule, far too high. The methods' agreement is therefore also counted without it."], "members": [{"member": "BH₂* → BH* + H*, at the two atoms of one dimer (Si–BH₂ and Si–H)", "note": "Its own record lists a doubt. In one of its states a bare dimer is flat, and the methods disagree on what that costs.", "r²SCAN+rVV10": -0.78, "HSE06-D3(BJ)": -0.69, "rev-vdW-DF2": -0.64, "RPBE": -0.64}, {"member": "GeH₃* → GeH₂* + H*, at the two atoms of one dimer (Si–GeH₃ and Si–H)", "note": "Its own record lists a doubt. In one of its states a bare dimer is flat, and the methods disagree on what that costs.", "r²SCAN+rVV10": -1.05, "HSE06-D3(BJ)": -0.97, "rev-vdW-DF2": -0.94, "RPBE": -0.87}, {"member": "PH₂* → PH* + H*, at the two atoms of one dimer (Si–PH₂ and Si–H)", "note": "Its own record lists a doubt. In one of its states a bare dimer is flat, and the methods disagree on what that costs.", "r²SCAN+rVV10": -0.63, "HSE06-D3(BJ)": -0.54, "rev-vdW-DF2": -0.54, "RPBE": -0.48}, {"member": "SiH₃* → SiH₂* + H*, at the two atoms of one dimer (Si–SiH₃ and Si–H)", "note": "Its own record lists a doubt.", "r²SCAN+rVV10": -0.91, "HSE06-D3(BJ)": -0.84, "rev-vdW-DF2": -0.77, "RPBE": -0.71}], "agreement": {"margin": 0.03, "all methods but RPBE": {"on_each_member's_sign": {"agree": 4, "disagree": 0}, "on_each_pair's_order": {"agree": 6, "disagree": 0}}, "all methods": {"on_each_member's_sign": {"agree": 4, "disagree": 0}, "on_each_pair's_order": {"agree": 6, "disagree": 0}}, "HSE06-D3(BJ) against r²SCAN+rVV10": {"on_each_member's_sign": {"agree": 4, "disagree": 0}, "on_each_pair's_order": {"agree": 6, "disagree": 0}, "mean_difference": 0.0825, "mean_absolute_difference_as_percent_of_the_mean_size": 9.8, "mean_absolute_difference_in_changes_between_members_as_percent_of_their_mean_size": 5.0}, "rev-vdW-DF2 against r²SCAN+rVV10": {"on_each_member's_sign": {"agree": 4, "disagree": 0}, "on_each_pair's_order": {"agree": 6, "disagree": 0}, "mean_difference": 0.12, "mean_absolute_difference_as_percent_of_the_mean_size": 14.2, "mean_absolute_difference_in_changes_between_members_as_percent_of_their_mean_size": 12.9}, "RPBE against r²SCAN+rVV10": {"on_each_member's_sign": {"agree": 4, "disagree": 0}, "on_each_pair's_order": {"agree": 6, "disagree": 0}, "mean_difference": 0.168, "mean_absolute_difference_as_percent_of_the_mean_size": 19.9, "mean_absolute_difference_in_changes_between_members_as_percent_of_their_mean_size": 15.1}}}]}